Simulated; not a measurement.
{"formula": "La2Pd6Au", "space_group": "P-3m1", "property": "plasma frequency and Fermi velocity", "method": {"name": "r²SCAN", "program": "The DFT code and BoltzTraP2 26.3.1", "known_error": "In our tests on 28 metals, its plasma frequencies missed the measured ones by 13% in the median and were mostly too high, most of all in the magnets Fe and FeSn, at 1.7 and 2.6 times the measured."}, "notes": ["BoltzTraP2 interpolated the bands from 387 irreducible k-points. The sums over the Fermi surface are at 300 K, without spin–orbit coupling. The plasma frequency is Drude's, unscreened. All electrons are taken to have one mean free path λ, which isn't calculated. Correlations that make electrons heavier are left out."], "structure": {"cell": {"a": 5.7, "c": 6.282}, "sites": [["La", "2d", "1/3", "2/3", 0.1831], ["Pd", "6i", 0.1741, 0.8259, 0.6721], ["Au", "1a", 0, 0, 0]], "relaxed_in": "r²SCAN", "starting_structure": "a calculated one from the Alexandria database"}, "values": {"plasma_frequency_eV": 2.86, "rms_fermi_velocity_1e5_m_per_s": 5.08, "resistivity_times_mean_free_path_1e-16_ohm_m2": 30.9, "lowest_plasma_frequency_eV": 2.3, "highest_plasma_frequency_eV": 3.72, "resistivity_times_mean_free_path_along_best_axis_1e-16_ohm_m2": 18.1, "resistivity_times_mean_free_path_along_worst_axis_1e-16_ohm_m2": 47.9}, "ground_state": {"method": "r²SCAN", "program": "dft", "energy_above_hull_meV_per_atom": 62, "magnetic_order": "none"}, "notes_on_the_results": {"notes": ["The plasma frequency is 2.30 eV in the ab plane and 3.72 along c, with a root mean square of 2.86. On their own k-mesh, these sums have 0.24 states per eV and atom at the Fermi level.", "The resistivity times λ is 47.9 × 10⁻¹⁶ Ω m² in the ab plane and 18.1 along c, with a harmonic mean of 30.9."]}, "run_times": {"this_property": ["r²SCAN single point with band energies (9 atoms, 336 k-points, bands at 62 k-points): 36 s on 4 vCPUs (Intel Xeon).", "r²SCAN single point with band energies, 4 runs (9 atoms, 336 k-points): from 7 s (bands at 165 k-points) to 28 s (bands at 320 k-points) on 16 vCPUs, summing to 74 s.", "BoltzTraP2, band interpolation and Boltzmann transport, 3 runs (9 atoms, 6 bands): from 4 s (62 irreducible k-points) to 4 s (387 irreducible k-points) on 4 vCPUs (AMD EPYC), summing to 12 s.", "Together these used 23 vCPU-minutes."]}}